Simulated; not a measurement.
{"formula": "Al2SiTe", "space_group": "I-42d", "property": "point defect", "of": {"defect": "Mn on Al's site"}, "method": {"name": "HSE06 supercell at one k-point, with the atoms held where r²SCAN+rVV10 left them after a search in PBEsol, and corrected for its size", "program": "VASP 6.6.1, with our DFT code for the band gap and the permittivities, and pydefect 0.10.1 for the correction", "known_error": "Twelve levels of V to Ni in five semiconductors, none an oxide or halide, lay 0.2 eV too near the valence band on average and up to 0.75."}, "notes": ["Charges from +4 to −4 were calculated, in a supercell of 48 atoms whose images lie 11.1 Å apart. There, at one mean-value k-point, away from Γ, VASP relaxed 51 defect structures with PBEsol, and then, with r²SCAN+rVV10, the best at each charge that the defect held. A relaxation stops, often at its first step in the second functional, once it is predicted to gain under 4 meV more in the first or 8 meV in the second, and that gain is counted. One that runs out of steps may have up to 50 meV left. The size correction (after Kumagai and Oba) uses a static permittivity of 11.5 to 12.1 by axis.", "Where Mn has a partly filled d or f shell, its levels are less sure, since its structures and spins come from semilocal functionals, and a hybrid too can misplace such a shell.", "Only the nearest neighbours are listed, so longer bonds may be left out.", "The remaining notes are on the crystal's structure and ground state.", "The gap in r²SCAN+rVV10 is typically 20 to 30% too narrow, by our tests.", "With spin–orbit coupling a gap in r²SCAN+rVV10 is usually too narrow, so it needn't be nearer the real one than the gap without."], "structure": {"cell": {"a": 5.941, "c": 11.883}, "sites": [["Al", "8d", 0.2047, 0.25, 0.125], ["Si", "4a", 0, 0, 0], ["Te", "4b", 0, 0, 0.5]], "relaxed_in": "r²SCAN+rVV10", "starting_structure": "a calculated one from the Alexandria database"}, "values": {"host_band_gap_eV": 1.58, "stable_charges": [0, -1], "transition_levels": [{"charges": "0/-1", "above_valence_band_eV": 0.66, "below_conduction_band_eV": 0.93}]}, "ground_state": {"method": "r²SCAN+rVV10", "program": "our DFT code", "energy_above_hull_meV_per_atom": 41, "magnetic_order": "none"}, "notes_on_the_results": {"notes": ["VASP then ran HSE06 on seven of the defect's structures and on the perfect cell, with the atoms held. Those are the states that were stable in r²SCAN or might become so, with any other spin that lay lowest in PBEsol but that neither of the two could hold, and the hybrid hasn't tested any other charge. The valence-band top is the perfect cell's highest level, moved by r²SCAN's step from its k-point to the true top, and the gap of 1.6 eV is HSE06's by our DFT code. These values leave out spin–orbit coupling, which narrows the ground state's gap by 0.12 eV.", "As the Fermi level rises through the gap, the defect's charge goes from 0 to −1. (0/−1) lies 0.66 eV above the valence-band top and 0.93 eV below the conduction-band bottom. No positive state was found to be stable in the gap (though the crossing (+1/0) lies only 0.05 eV inside the valence band).", "Counting from the valence-band top, the study from r²SCAN+rVV10's energies, in the same gap, has (0/−1) at 0.78 eV.", "At a charge of 0, with four unpaired electrons and 92% of the atoms' spin on one Mn, it has 2 Si at 2.45 Å and 2 Te at 2.72 Å, where Al had 2 Si at 2.43 Å and 2 Te at 2.74 Å. At a charge of −1, with five unpaired electrons and 96% of the atoms' spin on one Mn, it has 2 Si at 2.46 Å and 2 Te at 2.75 Å, where Al had 2 Si at 2.43 Å and 2 Te at 2.74 Å.", "In HSE06 some of the charge is in a band at a charge of +4, −2, −3 and −4, so those are left out."]}, "run_times": {"this_property": ["Our DFT code, r²SCAN single point, 2 runs (8 atoms): 4 s (75 k-points) and 9 s (200 k-points) on 4 vCPUs.", "Our DFT code, r²SCAN single point with band energies, 3 runs (8 atoms, 75 k-points): from 5 s (bands at 6 k-points) to 8 s (bands at 22 k-points) on 4 vCPUs, summing to 20 s.", "Our DFT code, HSE06 single point with band energies (8 atoms, 75 k-points, bands at 3 k-points): 58 s on 16 vCPUs (AMD EPYC).", "Our DFT code, r²SCAN single point with band energies (8 atoms, 5×5×5 k-mesh, bands at 4 k-points): 7 s on 4 vCPUs (AMD EPYC).", "Our DFT code, r²SCAN DFPT Γ-point phonons, permittivity and Born charges with their ground state (8 atoms, 147 k-points, 8×8×8 k-mesh for the density and further k-points of its own for the field's response): 28 s on 16 vCPUs (AMD EPYC).", "pydefect, finite-size charge corrections, 63 runs: 2 to 3 s each on 4 vCPUs, summing to 2.4 min.", "Its runs, timed or not, include those on the perfect crystal, and the semilocal search for the defect's structures."]}}